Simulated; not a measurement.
{"series": "Ir(C2H4)*, on the clean faces of conductors", "what_changes": "the face", "about": "These values are gathered from the members' own records, and the series may have further members that aren't given here. A pair of members is compared in the methods that have both. The methods disagree on it if two put it in opposite orders, each by more than any stated margin, and it's otherwise too close to tell if one is within that margin. Signs are counted likewise. A percentage is null where the mean size is within the margin. Agreement between methods doesn't show that they're right.", "quantities": [{"quantity": "the energy of Ir(solid) + 2 CH4(g) → Ir(C2H4)* + 2 H2(g), in eV", "methods_and_checks": ["Plane-wave PAW DFT. rev-vdW-DF2 made the structures and vibrations, from starts that learned potentials proposed, and r²SCAN+rVV10, optB88-vdW and RPBE are single points on those structures. optB88-vdW is close kin to rev-vdW-DF2, so their agreement shows little, and RPBE has no dispersion, so it binds large fragments too weakly. A star marks what is adsorbed. Each fragment is alone in its cell on a clean face, where a film that grows is crowded and rough. Energies are electronic, with no zero-point energy unless they say so. Against 9 binding energies of H, O and small molecules on Ru, Rh and Ir, derived from measurements, the mean absolute error was 0.33 eV (29% of the mean size) in rev-vdW-DF2, 0.49 (43%) in r²SCAN+rVV10, 0.33 (29%) in optB88-vdW and 0.29 (25%) in RPBE. In rev-vdW-DF2, all of them were too strong. RPBE's error is mostly that of NH₃ and two alkanes, which it binds too weakly or not at all. In rev-vdW-DF2, 7 differences between them of over 0.2 eV (0.61 on average) were 25% off, and 100% had the right sign. So rev-vdW-DF2 missed our pass mark (0.2 eV and 25%, with differences under 50% off and 85% right in sign). Trends between faces are barely tested. No measured case had a halogen, a precursor or a large ligand, or was on Mo or a compound. In all 26 whole reactions that were checked against tabulated enthalpies (of metal halides, carbonyls and RuO₄), all four methods put the way from the gaseous precursor to the film too far uphill, by a mean 1.6 to 1.9 eV a molecule (47% to 57% of the mean size). Their spread doesn't show this error, and how it's shared among the steps is unknown."], "members": [{"member": "Ir(100)", "rev-vdW-DF2": 1.27, "r²SCAN+rVV10": 1.32, "optB88-vdW": 1.19, "RPBE": 1.69}, {"member": "Ir(111)", "rev-vdW-DF2": 2.12, "r²SCAN+rVV10": 2.2, "optB88-vdW": 2.04, "RPBE": 2.49}, {"member": "Ir(211)", "rev-vdW-DF2": 0.81, "r²SCAN+rVV10": 0.8, "optB88-vdW": 0.79, "RPBE": 1.35}, {"member": "IrAl(110)", "rev-vdW-DF2": 2.29, "r²SCAN+rVV10": 2.44, "optB88-vdW": 2.2, "RPBE": 2.54}, {"member": "IrSi(011)", "rev-vdW-DF2": 1.75, "r²SCAN+rVV10": 1.86, "optB88-vdW": 1.71, "RPBE": 2.24}], "agreement": {"margin": 0.05, "all methods but RPBE": {"on_each_member's_sign": {"agree": 5, "disagree": 0}, "on_each_pair's_order": {"agree": 10, "disagree": 0}}, "all methods": {"on_each_member's_sign": {"agree": 5, "disagree": 0}, "on_each_pair's_order": {"agree": 9, "disagree": 0, "too_close_to_tell": 1}}, "r²SCAN+rVV10 against rev-vdW-DF2": {"on_each_member's_sign": {"agree": 5, "disagree": 0}, "on_each_pair's_order": {"agree": 10, "disagree": 0}, "mean_difference": 0.076, "mean_absolute_difference_as_percent_of_the_mean_size": 4.9, "mean_absolute_difference_in_changes_between_members_as_percent_of_their_mean_size": 10.0}, "optB88-vdW against rev-vdW-DF2": {"on_each_member's_sign": {"agree": 5, "disagree": 0}, "on_each_pair's_order": {"agree": 10, "disagree": 0}, "mean_difference": -0.062, "mean_absolute_difference_as_percent_of_the_mean_size": 3.8, "mean_absolute_difference_in_changes_between_members_as_percent_of_their_mean_size": 4.7}, "RPBE against rev-vdW-DF2": {"on_each_member's_sign": {"agree": 5, "disagree": 0}, "on_each_pair's_order": {"agree": 9, "disagree": 0, "too_close_to_tell": 1}, "mean_difference": 0.414, "mean_absolute_difference_as_percent_of_the_mean_size": 25.1, "mean_absolute_difference_in_changes_between_members_as_percent_of_their_mean_size": 18.4}}}]}